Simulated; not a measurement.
{"formula": "Ti2W3As4", "space_group": "Cm", "property": "optical response and colour of a metal", "method": {"name": "r²SCAN", "program": "dft", "known_error": "In our tests on 21 metals, its reflectance near 633 nm missed the measured one by 4 percentage points in the median, but by 19 to 28 in copper, TiN and AuAl₂, and in an earlier test by 38 in VN."}, "notes": ["The spectrum is that of independent particles, without local fields or spin–orbit coupling. The free electrons' damping isn't calculated, but taken as 0.1 eV. The transitions between bands are smeared by 0.1 eV, and their lifetimes, which would smooth peaks and dips, are left out.", "A reflectance is a flat surface's at normal incidence, and the colour is that of its mirror reflection in daylight. They and ε are means over polarisations. The film is free-standing and has that mean ε, and the sunlight is AM1.5G. The sphere is far smaller than the wavelength, and a value for a range is a mean over photon energy.", "The lowest plasmon is taken as the first energy at which ε₁ rises through zero with an ε₂ under 2, or under 5 if that zero is sharp. The strongest peak of energy loss can lie far higher. Over 8 eV ε₁ often grazes zero, so the plasmon can be many eV wide, and another zero could have counted. Its energy hasn't been tested against measurement."], "caution": "The crystal's structure or ground state is in some doubt; see the notes after the results.", "values": {"unscreened_plasma_energy_of_free_electrons_eV": 1.88, "least_unscreened_plasma_energy_over_polarisations_eV": 1.74, "polarisation_of_plasmon_and_onset": "in the direction in which the crystal conducts best", "lowest_plasmon_eV": 21.72, "interband_onset_eV": null, "reflectance_percent": {"450 nm": 47, "550 nm": 48, "633 nm": 51, "650 nm": 51}, "permittivity_at_633_nm": {"ε1": 5.0, "ε2": 21}, "interband_ε2": {"0.5 eV": 65, "0.75 eV": 43, "1 eV": 39, "1.25 eV": 30, "1.5 eV": 24, "2 eV": 21, "3 eV": 15, "5 eV": 12}, "colour_CIELAB": {"L*": 75, "a*": 2, "b*": 2, "C*": 3}, "sunlight_absorbed_by_an_opaque_piece_percent": 47, "daylight_through_a_10_nm_film_percent": 25, "width_of_hyperbolic_range_eV": 0.0, "absorption_of_a_small_sphere_in_water_um2_per_um3": {"400 to 700 nm": 13, "700 to 1350 nm": 4.7}, "mean_interband_ε2_from_800_to_2500_nm": 38}, "structure": {"cell": {"a": 13.506, "b": 3.349, "c": 9.504, "beta": 134.31}, "sites": [["Ti", "2a", 0, 0, 0], ["Ti", "2a", 0.3658, 0, 0.6657], ["W", "2a", 0.0639, 0, 0.7351], ["W", "2a", 0.6725, 0, 0.607], ["W", "2a", 0.7413, 0, 0.349], ["As", "2a", 0.0842, 0, 0.3306], ["As", "2a", 0.3123, 0, 0.8956], ["As", "2a", 0.422, 0, 0.4364], ["As", "2a", 0.6451, 0, 0.0006]], "relaxed_in": "r²SCAN", "starting_structure": "a calculated one from the Alexandria database"}, "ground_state": {"method": "r²SCAN", "program": "dft", "energy_above_hull_meV_per_atom": 94, "magnetic_order": "none"}, "notes_on_the_results": {"notes": ["The free electrons' plasma energy is 1.88 eV (1.9 at 6° from a, 1.9 along b and 1.7 nearly perpendicular to the ab plane). The plasmon is given for light polarised in the direction in which the crystal conducts best. That polarisation's ε₁ first rises through zero at 0.16 eV, but with an ε₂ of 125 that is too damped to count as a plasmon. The lowest zero that is sharp, or has little loss, is the plasmon at 21.72 eV.", "For light polarised in the direction in which the crystal conducts best, the ε₂ of the transitions between bands is already over 1 at 0.3 eV, the lowest energy that is looked at, so no onset is given. A clear window, in which it stays under 1 just above the plasmon, is looked for only where the plasmon lies under 5 eV.", "At 633 nm, depending on the polarisation, the reflectance runs from 49 to 52%, a contrast of 3 points.", "The absorption of a small sphere of it in water has no strong, clear peak between 0.5 and 5 eV, but rises to 38 μm² per μm³ by 5 eV. The sphere's plasmon needs ε₁ near −3.5 and a small ε₂.", "From 5.44 eV to 6.68 eV, ε₁ is negative for one polarisation and positive for another. But to count as hyperbolic it has to be larger in size than ε₂ in both, and no such range is 0.05 eV wide. Within that stretch it comes nearest at 5.89 eV, where ε is −0.94 + 9.7i at 33° from a and 0.96 + 10i at 12° from c.", "The remaining notes are on the crystal's structure and ground state.", "Another structure of this formula, one from the Materials Project in space group P4_2/m, lies 59 meV per atom below the crystal."]}, "run_times": {"this_property": ["r²SCAN single point with independent-particle optics (9 atoms, 375 k-points, 135 bands, k·p interpolation between the k-points): 4.9 min on 4 vCPUs (Intel Xeon)."]}}